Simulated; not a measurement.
{"formula": "PuVF6", "space_group": "P-1", "property": "relaxed structure and formation energy", "method": {"name": "r²SCAN+U (U = 1 eV on V)", "program": "dft", "known_error": "On oxides and halides with a U in our tests, it missed measured formation enthalpies by 0.03 eV per atom and volumes by 1% on average."}, "notes": ["A learned potential took the relaxation's first steps, and DFT finished it. No distortion of lower symmetry was looked for, except any that an order of spins or orbitals brings, so the crystal may be unstable against one.", "The values with spin–orbit coupling rest on a further run, with no atom moved and the spins started along c. All the others leave it out. With Pa to Cm we haven't tested the coupling's effect on the formation energy against measurement, and it can differ much between functionals and between programs.", "The hull is built from a list of measured and predicted phases of these elements, in the same method. Most of those were relaxed by a learned potential and then loosely by DFT, which in a few left the potential's cell as it was.", "The energies of the metals with a U, and of O₂, F₂ and Cl₂, each have a shift that is fitted to measured formation enthalpies.", "In our tests on fluorides of Cr and Co, the method favoured the metal's higher valence by about 0.2 eV per metal atom, which bears on the energy above the hull.", "The density takes Pu's mass number as 244.", "A label such as F1 counts that element's sites, in the structure's order.", "Our list of phases has no other structure of this formula, so none was compared.", "A partly filled 5f shell has several states in r²SCAN, and a calculation can end in one that is up to 0.1 eV per atom above the lowest, with another gap and another ranking of the magnetic orders. An order of the 5f electrons can distort a crystal far more here than it really does: in our tests it strained a cubic one by 3.5%.", "The moments on plutonium are the spins alone, without the orbital moment, which opposes the spin and is usually as large or larger. The real moments on plutonium, and their order, may be quite different, or they may vanish. With five 5f electrons plutonium's real moment is about 1 μB at most, and with six it is zero, so a larger spin here doesn't mean a larger real moment.", "Plutonium has no stable isotope, so this crystal is radioactive.", "Its two gaps alone don't show whether spin–orbit coupling has inverted the bands.", "With spin–orbit coupling a gap in r²SCAN+U is usually too narrow, unless the bands are inverted, so it needn't be nearer the real one than the gap without.", "r²SCAN+U can choose the wrong magnetic order, or give one to a crystal that really has none."], "caution": "Some of these results are doubtful; see the notes after them.", "values": {"formation_energy_eV_per_atom": -3.633, "energy_above_hull_meV_per_atom": 68, "band_gap_eV": 0.53, "gap_is_direct": false, "least_direct_gap_eV": 0.56, "density_g_per_cm3": 6.16, "volume_Å3_per_atom": 13.78, "magnetic_order": "ferromagnetic", "kind_of_order_is_decided_in_this_method": false, "net_moment_μB_per_formula_unit": 7.0, "formation_energy_with_spin_orbit_eV_per_atom": -3.614, "band_gap_with_spin_orbit_eV": 0.18, "dimensions_of_bonding": 3, "is_polar": false, "nearest_neighbours_Å": {"V–F": 1.91, "Pu–F": 2.28}, "neighbours": {"Pu": "8 F at 2.28 to 2.52 Å", "V": "6 F (2 at 1.91, 2 at 1.92 and 2 at 2.03 Å) [VF₆ octahedron, angles 79 to 101°]", "F1": "1 V at 1.91 Å and 1 Pu at 2.37 Å", "F2": "1 V at 1.92 Å and 1 Pu at 2.28 Å", "F3": "1 V at 2.03 Å and 2 Pu at 2.48 and 2.52 Å"}, "shortest_distances_of_other_pairs_Å": {"Pu–V": 3.54}, "lowest_mixture_of_other_formulas": [{"formula": "PuF3", "space_group": "P6_3cm", "share_of_atoms": 0.5, "formation_energy_eV_per_atom": -4.209, "structure_is_by_analogy": true}, {"formula": "VF3", "space_group": "R-3c", "share_of_atoms": 0.5, "formation_energy_eV_per_atom": -3.192}], "energy_above_that_mixture_meV_per_atom": 68}, "structure": {"cell": {"a": 4.328, "b": 5.17, "c": 5.419, "alpha": 74.97, "beta": 70.42, "gamma": 82.96}, "sites": [["Pu", "1a", 0, 0, 0], ["V", "1h", 0.5, 0.5, 0.5], ["F", "2i", 0.1738, 0.2574, 0.5506], ["F", "2i", 0.2044, 0.6727, 0.768], ["F", "2i", 0.4535, 0.7827, 0.1743]], "relaxed_in": "r²SCAN+U (U = 1 eV on V)", "before_relaxation": {"source": "a calculated one from the Alexandria database", "space_group": "Fm-3m", "cell": {"a": 8.517}, "sites": [["Pu", "4a", 0, 0, 0], ["V", "4b", 0.5, 0.5, 0.5], ["F", "24e", 0.2659, 0, 0]]}}, "notes_on_the_results": {"notes": ["The crystal's relaxation moved far from the starting structure.", "The crystal's relaxation began in space group Fm-3m with 8 atoms in the primitive cell, and didn't keep that symmetry.", "Through its 8 F, Pu shares edges with 2 Pu and 2 V, and corners with 4 V. Through its 6 F, V shares edges with 2 Pu, and corners with 4 Pu.", "The formation energy is relative to distorted δ-Pu (not its usual form, antiferromagnetic in r²SCAN, unlike the real metal), V's fitted energy and F₂'s fitted energy.", "The magnetic order is undecided, since an opposed order that is relaxed from the starting structure is too close to parallel spins to rank.", "A state with opposed spins, in a cell of another shape, lies about as low, and the real crystal may be in it.", "Occupations of the d shells' natural orbitals, out of 1 for each spin, with U = 1 eV on V: V, majority 0.99 × 2, 0.23, 0.17, 0.13 and minority 0.19, 0.16, 0.09, 0.06 × 2.", "The electrons with a U may settle in several states, and this is the lowest that a search found in this cell. The orbitals with a U have less symmetry than the starting structure, and the atoms were free to follow.", "The band gap is indirect, from the zone-boundary point k = (0.5, 0.5, 0.5) to the zone-boundary point k = (0.5, 0, 0.5). Both edges of the gap belong to the majority spin. The least direct gap within one spin lies at a point near k = (0.5, 0.34, 0.27). r²SCAN puts the filled 5f levels of plutonium too high and the empty ones too low, so the real gap may be much wider than r²SCAN's, as it was by 1.5 to 2 eV in our tests of three dioxides. Here k is in the reciprocal axes of the conventional cell."]}, "run_times": {"relaxation_and_ground_state": ["The learned potential PET-OMat, first guess at the structure, which DFT may not use (8 atoms): 7 s on 4 vCPUs (AMD EPYC).", "r²SCAN+U single point, 38 runs (spin-polarised): from 7 s (8 atoms, 4×4×4 k-mesh) to 5.3 min (16 atoms, 64 k-points, light settings) on 4 vCPUs, summing to 53 min.", "r²SCAN+U single point, 42 runs (spin-polarised): from 20 s (16 atoms, 56 k-points, light settings) to 6.2 min (32 atoms, 96 k-points) on 16 vCPUs, summing to 47 min.", "r²SCAN+U single point (32 atoms, 96 k-points, spin-polarised): 12 min on 32 vCPUs (Intel Xeon).", "r²SCAN+U search for the lowest filling of the orbitals, 4 runs (8 atoms, spin-polarised, light settings): from 25 s (24 k-points) to 3.9 min (16 k-points) on 4 vCPUs, summing to 5.7 min.", "r²SCAN+U relaxation (8 atoms, 5×5×5 k-mesh, spin-polarised, 20 steps): 13 min on 4 vCPUs (Intel Xeon).", "r²SCAN+U relaxation, 12 runs (spin-polarised): from 21 s (8 atoms, 144 k-points, 3 steps) to 3.7 h (16 atoms, 168 k-points, 38 steps) on 16 vCPUs, summing to 5.9 h.", "r²SCAN+U relaxation, 2 runs (32 atoms, 48 k-points, spin-polarised): 6.5 min (2 steps) and 71 min (26 steps) on 32 vCPUs (Intel Xeon).", "r²SCAN+U relaxation, unconverged (32 atoms, 36 k-points, spin-polarised, 40 steps): 2.0 h on 32 vCPUs (Intel Xeon).", "r²SCAN+U relaxation, unconverged, 2 runs (16 atoms, spin-polarised, 40 steps): 82 min (72 k-points) and 1.9 h (64 k-points) on 16 vCPUs (Intel Xeon).", "r²SCAN+U relaxation, with its SCF unconverged, 4 runs (16 atoms, spin-polarised): from 95 s (72 k-points) to 18 min (168 k-points, 20 steps) on 16 vCPUs (Intel Xeon), summing to 25 min.", "r²SCAN+U relaxation, stopped by an error (8 atoms, 336 k-points, spin-polarised, 40 steps): 23 min on 16 vCPUs (Intel Xeon).", "r²SCAN+U single point with band energies, 2 runs (8 atoms, 360 k-points, spin-polarised): 53 s (bands at 643 k-points) and 70 s (bands at 82 k-points) on 16 vCPUs (Intel Xeon).", "r²SCAN+U single point with band energies (8 atoms, 112 k-points, bands at 18 k-points, spin-polarised): 72 s on 4 vCPUs (Intel Xeon).", "r²SCAN+U+SOC single point with band energies, 2 runs (8 atoms, 112 k-points): 84 s (bands at 18 k-points) and 2.6 min (with a search for the band edges over many further k-points) on 16 vCPUs (Intel Xeon).", "Together these used 291 vCPU-hours."]}}